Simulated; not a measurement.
{"material": "amorphous Nb₀.₉Hf₀.₁O₂.₄₅ on monolayer MoS₂", "family": "amorphous insulators on monolayer channels", "design": {"channel": "MoS2", "host": "Nb", "guest": "Hf", "share": 0.1, "nitrogen": 0}, "what": "one periodic stack of amorphous Nb₀.₉Hf₀.₁O₂.₄₅ and monolayer MoS₂, with two interfaces", "formula": "Hf3Mo12Nb28H8O80S24", "method": "A stack is periodic, with one perfect trigonal prismatic sheet of 12 formula units between the two faces of a film of the insulator. The film was melted and quenched alone by the learned potential PET-MAD, with every mass set to 25 u, and four hydrogens on each face, which extra anions balance (two H₂O in an oxide). Restraints kept it within 21 Å, the anions apart, and each hydrogen on an anion near its face. That potential, with D3's dispersion, laid the sheet on the film and set the stack's height. Then r²SCAN+rVV10 relaxed its atoms for up to about eight steps at Γ, and r²SCAN at one other k-point lined up the sheet and the film's middle by the potentials at their atoms. The insulator's edges are medians over 6 cells of the glass alone, which PET-MAD quenched and r²SCAN relaxed. They are from PBE0 with 1/ε∞ of exact exchange, in one snapshot of PET-MAD's zero-point and 300 K vibrations. The sheet is cut from the 2H crystal, as r²SCAN+rVV10 relaxes that. Its edges are the free sheet's in HSE06, each moved as spin–orbit coupling moves r²SCAN's. The code is our DFT code, but for the crystal, the spin–orbit shifts and the glass's ε∞, which are VASP's.", "check_against_measurements": {"summary": "This method failed its check, against 20 barriers for holes by photoemission on MoS₂ and WS₂ of one or more layers. A change of insulator was 1.31 eV off (root mean square), where 0.5 was allowed and predicting no change gives 1.28. The values were 1.0 eV off, and the worst, one each of TiO₂ and ZnO, 2.5 eV. Three changes of channel on silica were 0.95 eV off, against 0.57. Six conduction edges by internal photoemission were from 0.4 eV too low to 1.4 eV too high. These figures are from before hydrogen was tethered to the anions in the melt. The channel's gap, which the barrier for electrons subtracts, is unchecked, as are the density, the permittivity and the bonds.", "properties": {}}, "caveats": ["The barriers rest on the dipoles of the film's faces, which the potential and the assumed amount of hydrogen set, and the standard errors leave that out. The potential feels no long-range field, and nothing keeps a film unpolarised. So a stack's barriers are for the film's middle, between faces whose own can differ by 2 eV. An insulator that is grown on a sheet may meet it quite differently, and its screening of the sheet's gap isn't included.", "A stack has a gap if r²SCAN gives it over 0.3 eV at its one k-point. The others are averaged in, and the mean is unsound if they are the majority.", "By our own rule, a cell is partly crystallised if its cations' strongest Bragg peak is over half a perfect crystal's. Glassy ones have 0.15 to 0.4 of it, and some lie between.", "The hybrid's gaps of these glasses can miss those of real films by about 2 eV either way. Silica's is 9.9 eV against a measured 8.9 (Afanas'ev and Stesmans, 2000).", "The quick quench leaves defects in some films, such as molecules of water, or silicon with under four anions."], "this_stack": {"electron_barrier_ev": -0.068, "hole_barrier_ev": 3.334, "r2scan_gap_at_one_k_point_ev": 1.15}, "mean_of_all_stacks": {"electron_barrier_ev": 0.423, "hole_barrier_ev": 2.842, "percent_with_a_gap": 100.0}, "partly_crystallised": false, "strongest_bragg_peak_of_the_cations": 0.274, "closest_pair_across_without_hydrogen": {"atoms": "S–O", "angstrom": 3.01}, "hydrogens_on_no_anion": 0, "oxygens_with_two_or_more_hydrogens": 1, "quench_ps": 14.7, "structure_from_learned_potential": {"lattice_angstrom": [[11.0, 0.0, 0.0], [-5.5, 9.526, 0.0], [0.0, 0.0, 26.509]], "sites_fractional": [["Mo", 0.1687, 0.6892, 0.061], ["S", 0.8354, 0.3569, 0.0017], ["S", 0.8347, 0.3549, 0.1186], ["Mo", 0.3356, 0.0216, 0.0596], ["S", 0.0025, 0.6877, 0.0016], ["S", 0.0013, 0.689, 0.1191], ["Mo", 0.1694, 0.1888, 0.0592], ["S", 0.8354, 0.8543, 0.001], ["S", 0.836, 0.8559, 0.1183], ["Mo", 0.336, 0.5219, 0.0601], ["S", 0.0022, 0.1893, 0.0007], ["S", 0.0011, 0.1878, 0.1175], ["Mo", 0.5021, 0.8547, 0.0599], ["S", 0.1694, 0.5253, 0.0028], ["S", 0.1687, 0.5213, 0.1192], ["Mo", 0.5024, 0.3554, 0.0592], ["S", 0.1691, 0.021, 0.0008], ["S", 0.1693, 0.0226, 0.1181], ["Mo", 0.6695, 0.6882, 0.06], ["S", 0.3359, 0.3564, 0.0005], ["S", 0.337, 0.3552, 0.1178], ["Mo", 0.8354, 0.0213, 0.0592], ["S", 0.5034, 0.6881, 0.0017], ["S", 0.5028, 0.6886, 0.1188], ["Mo", 0.6683, 0.1886, 0.0596], ["S", 0.3347, 0.854, 0.0016], ["S", 0.3364, 0.8567, 0.1188], ["Mo", 0.8351, 0.5222, 0.0603], ["S", 0.5017, 0.1882, 0.0008], ["S", 0.5017, 0.189, 0.118], ["Mo", 0.0022, 0.8546, 0.0597], ["S", 0.6698, 0.5226, 0.0011], ["S", 0.6678, 0.5212, 0.1184], ["Mo", 0.0018, 0.3557, 0.0599], ["S", 0.6686, 0.0214, 0.001], ["S", 0.6694, 0.0223, 0.1182], ["O", 0.9851, 0.7683, 0.476], ["Hf", 0.3512, 0.0635, 0.5144], ["Nb", 0.2265, 0.5437, 0.3637], ["O", 0.9245, 0.9729, 0.5197], ["O", 0.245, 0.118, 0.2984], ["O", 0.4467, 0.4397, 0.5582], ["O", 0.6321, 0.7716, 0.8204], ["Nb", 0.5494, 0.8603, 0.8587], ["Nb", 0.7329, 0.3344, 0.6704], ["O", 0.4903, 0.8061, 0.71], ["O", 0.5421, 0.24, 0.5286], ["O", 0.6368, 0.1792, 0.6247], ["O", 0.7889, 0.5171, 0.7237], ["O", 0.1198, 0.3649, 0.8043], ["O", 0.3152, 0.7192, 0.3334], ["O", 0.2165, 0.7958, 0.6299], ["O", 0.032, 0.1365, 0.3061], ["O", 0.2732, 0.3451, 0.6411], ["O", 0.6316, 0.269, 0.8399], ["Nb", 0.8539, 0.7714, 0.5223], ["O", 0.1494, 0.1524, 0.3993], ["Nb", 0.2469, 0.5027, 0.8456], ["O", 0.086, 0.4832, 0.7192], ["O", 0.8515, 0.1251, 0.7954], ["O", 0.4089, 0.0151, 0.3131], ["O", 0.0135, 0.1029, 0.6113], ["Hf", 0.3189, 0.8723, 0.3807], ["Nb", 0.0939, 0.6074, 0.6685], ["O", 0.9946, 0.7401, 0.6764], ["Nb", 0.1229, 0.7138, 0.4773], ["O", 0.4421, 0.3128, 0.3854], ["Hf", 0.8727, 0.9406, 0.8297], ["O", 0.048, 0.1908, 0.7207], ["O", 0.1659, 0.7131, 0.5388], ["O", 0.2177, 0.6481, 0.8213], ["O", 0.4704, 0.6151, 0.629], ["O", 0.2767, 0.9135, 0.4589], ["O", 0.1854, 0.4409, 0.2904], ["Nb", 0.5923, 0.7594, 0.6669], ["O", 0.7434, 0.7264, 0.4476], ["O", 0.8352, 0.1776, 0.5677], ["O", 0.4153, 0.4879, 0.8524], ["Nb", 0.3114, 0.3253, 0.4307], ["O", 0.4647, 0.5001, 0.4578], ["Nb", 0.203, 0.2638, 0.272], ["O", 0.8735, 0.809, 0.8785], ["O", 0.8478, 0.3504, 0.7924], ["Nb", 0.7631, 0.1899, 0.849], ["Nb", 0.8302, 0.7135, 0.7143], ["O", 0.6778, 0.4359, 0.3244], ["O", 0.6558, 0.0232, 0.5019], ["O", 0.7897, 0.8071, 0.6616], ["O", 0.1955, 0.5495, 0.6232], ["Nb", 0.6236, 0.0458, 0.5774], ["O", 0.6201, 0.6484, 0.7246], ["O", 0.9183, 0.4841, 0.6429], ["O", 0.0258, 0.4402, 0.3669], ["O", 0.4918, 0.379, 0.7721], ["O", 0.2134, 0.0163, 0.5675], ["O", 0.9871, 0.5014, 0.4726], ["O", 0.7793, 0.2497, 0.4197], ["O", 0.4573, 0.8947, 0.8034], ["Nb", 0.1212, 0.8859, 0.6216], ["O", 0.6464, 0.4228, 0.6275], ["Nb", 0.597, 0.413, 0.5604], ["O", 0.4202, 0.7182, 0.8942], ["O", 0.5115, 0.0209, 0.4037], ["O", 0.1832, 0.0334, 0.6717], ["Nb", 0.7303, 0.8026, 0.389], ["O", 0.3741, 0.5841, 0.7707], ["O", 0.9504, 0.7875, 0.5811], ["O", 0.9025, 0.8659, 0.3563], ["O", 0.8807, 0.2892, 0.8954], ["O", 0.4201, 0.3945, 0.2758], ["O", 0.4414, 0.975, 0.5565], ["O", 0.6656, 0.7491, 0.5361], ["O", 0.1509, 0.3334, 0.5497], ["O", 0.6131, 0.2582, 0.7256], ["O", 0.208, 0.7504, 0.7239], ["Nb", 0.9759, 0.1572, 0.542], ["O", 0.3053, 0.2098, 0.4809], ["Nb", 0.1351, 0.175, 0.6642], ["Nb", 0.2983, 0.4866, 0.5864], ["O", 0.9544, 0.2035, 0.4729], ["O", 0.1652, 0.9033, 0.3621], ["O", 0.8958, 0.8432, 0.7647], ["O", 0.8451, 0.2579, 0.6962], ["O", 0.5692, 0.0504, 0.8855], ["O", 0.1496, 0.4288, 0.9054], ["O", 0.183, 0.4117, 0.4318], ["O", 0.2256, 0.6779, 0.4192], ["O", 0.7487, 0.9971, 0.8747], ["O", 0.6275, 0.9112, 0.6169], ["Nb", 0.5184, 0.4555, 0.3343], ["Nb", 0.9785, 0.3611, 0.4348], ["Nb", 0.6751, 0.0548, 0.4335], ["O", 0.5529, 0.7973, 0.4339], ["O", 0.0599, 0.0863, 0.8482], ["O", 0.3688, 0.6252, 0.5298], ["Nb", 0.6691, 0.3842, 0.784], ["O", 0.7712, 0.995, 0.3903], ["O", 0.7469, 0.5592, 0.5275], ["Nb", 0.5341, 0.5585, 0.7951], ["Nb", 0.0921, 0.0269, 0.3477], ["Nb", 0.9656, 0.2979, 0.7529], ["O", 0.7093, 0.565, 0.8131], ["O", 0.1651, 0.2364, 0.2092], ["O", 0.349, 0.4693, 0.3625], ["O", 0.6141, 0.657, 0.3443], ["Nb", 0.3373, 0.7383, 0.7626], ["Nb", 0.5234, 0.674, 0.4881], ["H", 0.1159, 0.4488, 0.2708], ["H", 0.5036, 0.0908, 0.3178], ["H", 0.3517, 0.0593, 0.303], ["H", 0.7477, 0.4237, 0.3419], ["H", 0.0454, 0.3699, 0.9063], ["H", 0.5006, 0.078, 0.8782], ["H", 0.1218, 0.0783, 0.8718], ["H", 0.8187, 0.7093, 0.8728]]}, "structure_after_r2scan": {"lattice_angstrom": [[11.0, 0.0, 0.0], [-5.5, 9.526, 0.0], [0.0, 0.0, 26.509]], "sites_fractional": [["Mo", 0.1771, 0.7408, 0.0595], ["S", 0.8437, 0.4075, 0.0002], ["S", 0.8439, 0.4071, 0.118], ["Mo", 0.3439, 0.0738, 0.059], ["S", 0.0106, 0.7405, 0.0004], ["S", 0.0101, 0.7406, 0.1182], ["Mo", 0.1773, 0.2406, 0.0593], ["S", 0.8436, 0.9072, 0.0003], ["S", 0.8442, 0.907, 0.1185], ["Mo", 0.344, 0.574, 0.0591], ["S", 0.0092, 0.2385, 0.001], ["S", 0.0104, 0.241, 0.118], ["Mo", 0.5106, 0.9073, 0.0595], ["S", 0.1776, 0.5755, 0.0006], ["S", 0.1771, 0.5736, 0.1182], ["Mo", 0.5104, 0.4073, 0.059], ["S", 0.1769, 0.0737, 0.0001], ["S", 0.1775, 0.0736, 0.1178], ["Mo", 0.6776, 0.7406, 0.0595], ["S", 0.3439, 0.4074, 0.0001], ["S", 0.344, 0.4074, 0.118], ["Mo", 0.8434, 0.0733, 0.0597], ["S", 0.5118, 0.7413, 0.0007], ["S", 0.5104, 0.7402, 0.1183], ["Mo", 0.6773, 0.2406, 0.0591], ["S", 0.3439, 0.9067, 0.0004], ["S", 0.3439, 0.9078, 0.1182], ["Mo", 0.8438, 0.5739, 0.0592], ["S", 0.5107, 0.2405, 0.0001], ["S", 0.5103, 0.2406, 0.1179], ["Mo", 0.0103, 0.9071, 0.0591], ["S", 0.6774, 0.5743, 0.0002], ["S", 0.6769, 0.5733, 0.1182], ["Mo", 0.0104, 0.4073, 0.059], ["S", 0.6775, 0.0735, 0.0006], ["S", 0.6769, 0.0742, 0.1184], ["O", 0.9793, 0.7521, 0.4717], ["Hf", 0.3545, 0.0532, 0.5175], ["Nb", 0.2342, 0.5432, 0.3679], ["O", 0.9215, 0.9625, 0.5133], ["O", 0.2386, 0.1051, 0.3009], ["O", 0.4494, 0.4276, 0.5575], ["O", 0.6339, 0.7491, 0.8177], ["Nb", 0.5476, 0.8342, 0.8553], ["Nb", 0.7358, 0.314, 0.6714], ["O", 0.467, 0.7674, 0.7081], ["O", 0.5479, 0.2261, 0.5298], ["O", 0.6336, 0.1575, 0.6265], ["O", 0.7892, 0.4971, 0.722], ["O", 0.1174, 0.347, 0.8062], ["O", 0.3206, 0.7166, 0.3376], ["O", 0.2244, 0.7735, 0.6345], ["O", 0.0303, 0.1315, 0.3108], ["O", 0.264, 0.3115, 0.6346], ["O", 0.6294, 0.2453, 0.8397], ["Nb", 0.8452, 0.7603, 0.5199], ["O", 0.1428, 0.1394, 0.4031], ["Nb", 0.2536, 0.487, 0.8487], ["O", 0.0984, 0.4696, 0.7193], ["O", 0.8514, 0.1035, 0.7923], ["O", 0.404, 0.004, 0.3151], ["O", 0.9982, 0.0849, 0.6083], ["Hf", 0.3238, 0.8702, 0.3849], ["Nb", 0.0918, 0.588, 0.6692], ["O", 0.9886, 0.7152, 0.6693], ["Nb", 0.1206, 0.7113, 0.4815], ["O", 0.4328, 0.293, 0.385], ["Hf", 0.8716, 0.9157, 0.8267], ["O", 0.0527, 0.1747, 0.7176], ["O", 0.1501, 0.7467, 0.5463], ["O", 0.2062, 0.6217, 0.8221], ["O", 0.4591, 0.5913, 0.6273], ["O", 0.2796, 0.9049, 0.4621], ["O", 0.1918, 0.4386, 0.2953], ["Nb", 0.5802, 0.733, 0.6667], ["O", 0.7382, 0.7159, 0.4465], ["O", 0.8279, 0.1642, 0.5662], ["O", 0.4142, 0.459, 0.8517], ["Nb", 0.3089, 0.3086, 0.4323], ["O", 0.4685, 0.4798, 0.4594], ["Nb", 0.1992, 0.2547, 0.275], ["O", 0.8763, 0.7893, 0.8759], ["O", 0.849, 0.3308, 0.7924], ["Nb", 0.7615, 0.1662, 0.8483], ["Nb", 0.8267, 0.6911, 0.7097], ["O", 0.6789, 0.4293, 0.3296], ["O", 0.6474, 0.0076, 0.5014], ["O", 0.7791, 0.7809, 0.6588], ["O", 0.1863, 0.5221, 0.6199], ["Nb", 0.6192, 0.0259, 0.5789], ["O", 0.6141, 0.6234, 0.7226], ["O", 0.9192, 0.4627, 0.6422], ["O", 0.0327, 0.4453, 0.372], ["O", 0.4934, 0.3572, 0.7701], ["O", 0.221, 0.0167, 0.571], ["O", 0.0068, 0.5007, 0.4841], ["O", 0.7854, 0.2717, 0.4213], ["O", 0.4515, 0.8644, 0.8014], ["Nb", 0.123, 0.8542, 0.6147], ["O", 0.6496, 0.4057, 0.6261], ["Nb", 0.6002, 0.4011, 0.5599], ["O", 0.4127, 0.6832, 0.8872], ["O", 0.5179, 0.0226, 0.4082], ["O", 0.1628, 0.9951, 0.6671], ["Nb", 0.7196, 0.7932, 0.389], ["O", 0.3698, 0.561, 0.7736], ["O", 0.9433, 0.7849, 0.5785], ["O", 0.8954, 0.8614, 0.3581], ["O", 0.875, 0.2635, 0.8954], ["O", 0.4175, 0.3806, 0.2792], ["O", 0.4366, 0.9555, 0.5587], ["O", 0.6603, 0.7386, 0.5346], ["O", 0.143, 0.3099, 0.5439], ["O", 0.6162, 0.2381, 0.7266], ["O", 0.19, 0.7299, 0.7272], ["Nb", 0.9668, 0.141, 0.54], ["O", 0.3081, 0.1959, 0.4823], ["Nb", 0.1255, 0.1429, 0.6599], ["Nb", 0.2909, 0.4621, 0.5851], ["O", 0.927, 0.1864, 0.4696], ["O", 0.1667, 0.8977, 0.3674], ["O", 0.8911, 0.8195, 0.7603], ["O", 0.8506, 0.2449, 0.697], ["O", 0.5651, 0.0221, 0.8827], ["O", 0.1512, 0.4105, 0.9068], ["O", 0.1805, 0.3981, 0.4354], ["O", 0.2247, 0.6733, 0.423], ["O", 0.7474, 0.9741, 0.8708], ["O", 0.6233, 0.8908, 0.6183], ["Nb", 0.5167, 0.4445, 0.3368], ["Nb", 0.9857, 0.3654, 0.439], ["Nb", 0.6903, 0.0757, 0.4367], ["O", 0.527, 0.7556, 0.4307], ["O", 0.0595, 0.0636, 0.8417], ["O", 0.3531, 0.6005, 0.5279], ["Nb", 0.6747, 0.3649, 0.785], ["O", 0.7525, 0.9835, 0.3935], ["O", 0.7488, 0.5509, 0.5269], ["Nb", 0.5295, 0.532, 0.7931], ["Nb", 0.0884, 0.0164, 0.3502], ["Nb", 0.9731, 0.2773, 0.7547], ["O", 0.7071, 0.5415, 0.8127], ["O", 0.1568, 0.2269, 0.2129], ["O", 0.3537, 0.4638, 0.3675], ["O", 0.6117, 0.6484, 0.3433], ["Nb", 0.3167, 0.7065, 0.7634], ["Nb", 0.5121, 0.6517, 0.4876], ["H", 0.1435, 0.4665, 0.2718], ["H", 0.5008, 0.0771, 0.3151], ["H", 0.3461, 0.0482, 0.3055], ["H", 0.7507, 0.4204, 0.3473], ["H", 0.0477, 0.3524, 0.9083], ["H", 0.4953, 0.0489, 0.876], ["H", 0.1289, 0.0711, 0.8653], ["H", 0.8201, 0.6885, 0.8752]]}, "definitions": "The barrier for holes is the channel's valence edge less the insulator's, and that for electrons is the insulator's conduction edge less the channel's. By our own rule, the glass's valence edge passes over one filled level for every 20 anions, which in oxides usually puts it 0.2 to 0.7 eV under the highest, and with nitrogen can put it further. Its conduction edge passes over up to as many empty levels that are spread over fewer than ten atoms.", "run_times": ["r²SCAN and HSE06 on the channel in our DFT code, 2 runs (3 to 12 atoms): 8 to 30 s each on 16 vCPUs (AMD EPYC, Intel Xeon).", "melt, quench and vibrations of the glass with PET-MAD, 6 runs (100 atoms): 1,700 to 2,120 s each on 4 vCPUs (AMD EPYC).", "r²SCAN relaxation of the glass in our DFT code, 6 runs (100 atoms): 446 to 1,122 s each on 16 vCPUs (AMD EPYC, Intel Xeon).", "levels of the glass in our DFT code, once with HSE06 and twice with dielectric-dependent PBE0, 6 runs (100 atoms): 338 to 763 s each on 16 vCPUs (AMD EPYC, Intel Xeon).", "melt and quench of the film with PET-MAD, 16 runs (119 atoms): 1,902 to 2,332 s each on 4 vCPUs (AMD EPYC).", "relaxation of the sheet on the film with PET-MAD and D3, 16 runs (155 atoms): 272 to 881 s each on 4 vCPUs (AMD EPYC, Intel Xeon).", "r²SCAN+rVV10 relaxation of the stack in our DFT code, 16 runs (155 atoms): 71 to 237 s each on 16 vCPUs (AMD EPYC, Intel Xeon)."]}